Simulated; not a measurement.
{"formula": "Rb3V2Br9", "space_group": "P6_3/mmc", "property": "effective masses", "method": {"name": "r²SCAN+U+rVV10 without spin–orbit coupling or phonons, as the bare bands' conductivity masses, averaged over each edge's carriers at 300 K", "program": "The DFT code and BoltzTraP2 26.3.1"}, "notes": ["A carrier's mass is the harmonic mean over directions.", "The distance to the next band is the least at one k-point, among the states within 0.1 eV of the edge.", "A density-of-states mass is that of one band with both spins which would hold as many carriers.", "The moments are held in their order, which a real crystal may have lost at 300 K. Another order, even of nearly the same energy, can halve or double a heavy mass.", "These masses can depend strongly on the U, and with the same U two codes differed by a quarter in one of our tests. Real carriers in such a crystal may hop as small polarons, which are left out.", "The remaining notes are on the crystal's structure and ground state.", "In our tests on five chlorides and bromides, the gap in r²SCAN with a U was up to 1.5 eV too narrow.", "r²SCAN+U+rVV10 can choose the wrong magnetic order, or give one to a crystal that really has none."], "caution": "Some of these results are doubtful; see the notes after them.", "values": {"electron_mass_mₑ": 1.7, "electron_masses_by_direction_mₑ": {"in the ab plane": 1.9, "along c": 1.4}, "electron_density_of_states_mass_mₑ": 0.96, "effective_density_of_conduction_states_at_300_K_per_cm3": 2.3e+19, "conduction_bottom_at": "Γ", "distance_to_the_next_conduction_band_of_its_spin_eV": 0.0, "distance_to_the_conduction_bottom_of_the_other_spin_eV": 1.14, "hole_mass_mₑ": 3.7, "hole_masses_by_direction_mₑ": {"in the ab plane": 4.1, "along c": 3.1}, "hole_density_of_states_mass_mₑ": 3.9, "effective_density_of_valence_states_at_300_K_per_cm3": 1.9e+20, "valence_top_at": "M", "distance_to_the_next_valence_band_of_its_spin_eV": 0.0, "distance_to_the_valence_top_of_the_other_spin_eV": 0.43}, "structure": {"cell": {"a": 7.358, "c": 18.409}, "sites": [["Rb", "2b", 0, 0, 0.25], ["Rb", "4f", "1/3", "2/3", 0.0733], ["V", "4f", "1/3", "2/3", 0.6572], ["Br", "6h", 0.5072, 0.0144, 0.25], ["Br", "12k", 0.1688, 0.3376, 0.5874]], "relaxed_in": "r²SCAN+U+rVV10 (U = 1 eV on V)", "starting_structure": "a calculated one from the Materials Project"}, "ground_state": {"method": "r²SCAN+U+rVV10", "program": "dft", "energy_above_hull_meV_per_atom": 0, "magnetic_order": "ferromagnetic", "kind_of_order_is_decided_in_this_method": false}, "notes_on_the_results": {"notes": ["The gap of these bands, 0.93 eV, is well under HSE06's, 2.14, but HSE06 can overstate the gaps of such compounds, so either may be the nearer.", "The remaining notes are on the crystal's structure and ground state.", "The magnetic order is undecided, since the lowest states are too close to rank with confidence.", "The gap depends on the order: in r²SCAN+U+rVV10 and on the same k-points, another state, with opposed spins and no net moment, has a gap that is 0.22 eV wider."], "on_the_method": {"known_error": "We have no test on magnets or on bands as narrow as its holes', whose masses depend strongly on the functional and the U, and whose real carriers often hop as small polarons."}}, "run_times": {"this_property": ["r²SCAN+U+rVV10 single point with band energies, 5 runs (28 atoms, 72 k-points, spin-polarised): from 27 s (bands at 14 k-points) to 3.5 min (bands at 320 k-points) on 16 vCPUs (AMD EPYC), summing to 9.0 min.", "BoltzTraP2, band interpolation and Boltzmann transport (28 atoms, 13 bands, 190 irreducible k-points): 5 s on 4 vCPUs (AMD EPYC).", "Together these used 2.4 vCPU-hours."]}}